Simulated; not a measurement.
{"formula": "Sr3GeO5", "space_group": "P4/ncc", "property": "point defect", "of": {"defect": "F on O's site", "site": ["O", "4c", 0.25, 0.25, 0.2921]}, "method": {"name": "r²SCAN supercell at one k-point, searched from several starting structures in PBEsol, corrected for its size, and set against HSE06's band edges", "program": "VASP 6.6.1, with our DFT code for the band edges and the permittivity, and pydefect 0.10.1 for the correction"}, "notes": ["Charges from +1 to −1 were calculated, in a supercell of 72 atoms whose images lie 10.0 Å apart. There, at one mean-value k-point, away from Γ, VASP relaxed twelve defect structures with PBEsol, and then, with r²SCAN, the best at each charge that the defect held. A relaxation stops, often at its first step in the second functional, once it is predicted to gain under 4 meV more in the first or 8 meV in the second, and that gain is counted. One that runs out of steps may have up to 50 meV left. The size correction (after Kumagai and Oba) uses a static permittivity of 11.0 to 14.0 by axis. Of two sites it is on the one that is lowest at a charge of +1, by 1.91 eV in PBEsol. Its other charges were started only there, and on another site its levels may differ.", "The remaining notes are on the crystal's structure and ground state.", "The gap in r²SCAN is typically 20 to 30% too narrow, by our tests."], "caution": "Some of these results are doubtful; see the notes after them.", "values": {"host_band_gap_eV": 4.62, "stable_charges": null, "transition_levels": [{"charges": "+1/0", "above_valence_band_eV": null, "below_conduction_band_eV": null}, {"charges": "0/-1", "above_valence_band_eV": null, "below_conduction_band_eV": null}], "formation_energy_with_fermi_level_at_valence_band_top_eV": {"+1": -2.9, "0": null, "-1": 5.49}, "formation_energy_with_fermi_level_in_mid_gap_eV": -0.58, "growth_for_these_energies": {"favours_the_defect": "most", "chemical_potentials_from_elements_at_0_K_eV": {"F": -5.21, "O": -3.66}, "in_equilibrium_with": ["the phases into which the crystal would decompose, in its place", "elemental Ge", "solid Sr₂GeO₄ from the Materials Project", "solid SrF₂ from the Materials Project"]}, "unpaired_electrons": {"+1": 0, "0": 1, "-1": 0}}, "structure": {"origin_choice": 2, "cell": {"a": 7.074, "c": 11.116}, "sites": [["Sr", "4c", 0.25, 0.25, 0.0114], ["Sr", "8f", 0.0558, 0.9442, 0.25], ["Ge", "4b", 0.75, 0.25, 0], ["O", "4c", 0.25, 0.25, 0.2921], ["O", "16g", 0.0755, 0.663, 0.4023]], "relaxed_in": "r²SCAN", "starting_structure": "a calculated one from the Alexandria database"}, "ground_state": {"method": "r²SCAN", "program": "our DFT code", "energy_above_hull_meV_per_atom": 6, "magnetic_order": "none"}, "notes_on_the_results": {"notes": ["Aligned by the mean electrostatic potential, HSE06's valence-band top lies 0.75 eV below r²SCAN's, and its conduction-band bottom 0.21 eV above r²SCAN's, whose gap is 3.67 eV with the supercell's settings. Unless it is said below, a deep level stays put while those edges move, so its depth changes by that edge's shift.", "The charges' crossing (+1/−1) lies 4.20 eV above the valence-band top.", "At a charge of +1, it has 5 Sr at 2.54 to 2.77 Å, where O had 5 Sr at 2.44 to 2.60 Å. At a charge of −1, it has 5 Sr at 2.56 to 2.98 Å and 1 O at 3.11 Å, where O had 5 Sr at 2.44 to 2.60 Å and 1 O at 3.22 Å, and one O atom has moved 0.9 Å away from the defect's site. At a charge of 0 the defect has the localised electron. 31% of its orbital is on one Ge, with 52% in all on three O nearby. The Ge's 4 bonds to O, of 1.77 Å, lengthen by between 0.07 and 0.13 Å. The Ge moves 0.31 Å relative to those neighbours.", "These energies put the crystal 6 meV per atom above its competing phases of other formulas, which is within the functional's error, so it is taken as level with them, which narrows the chemical potentials' range or fixes them.", "The following capture's numbers are only for information, and aren't settled, since the energy of one of its two charges isn't. At a charge of 0 the defect can capture a hole from the valence-band top, which frees 3.95 eV. The atoms then move, by 4.8 amu^½ Å in mass-weighted distance, and give 2.16 eV to phonons, so the emission peaks at 1.79 eV. Of that relaxation, 0.36 eV is the correction for the cell's size, mostly for the ions' polarisation beyond it. The motion and its forces are only those within the cell. By the forces that set off that motion, the phonons' mean energy is 51 meV, and so the Huang–Rhys factor is 42. That makes the band 0.78 eV wide at half its height in the cold, and 0.90 eV at 300 K. The two states' parabolas cross 0.37 eV up, which is the classical barrier to capture without light. Any error in HSE06's gap passes into these energies.", "At a charge of −1 the extra electrons spread widely from each of the search's usual starting structures that settled in PBEsol, whose conduction band lies too low. So four distorted starting structures were relaxed again at a k-point where that band lies 0.89 eV higher. The lowest structure that kept those electrons localised was relaxed in r²SCAN at the usual k-point, and kept them there too.", "At a charge of 0 the electron is loosely trapped. In our tests such ones came out up to 1.1 eV deeper than in HSE06, so that charge's energy and levels aren't settled.", "These numbers aren't settled, and are only for information. The charges that came out stable are +1, 0 and −1. With the Fermi level at the valence-band top, the formation energy came out at 1.05 eV at a charge of 0. A localised carrier's energy is from an orbital of the distorted cell without it, and moves with its band edge from r²SCAN to HSE06. Counted from the valence-band top, the runs put the level (+1/0) at 3.95 eV and the level (0/−1) at 4.44 eV.", "F₂ and O₂ are taken as no richer than at 1000 K and 1 bar, and all else is at 0 K. With the Fermi level less than 2.90 eV above the valence-band top its energy is below zero, so it would form until it had pushed the Fermi level back.", "Only the nearest neighbours are listed, so longer bonds may be left out. HSE06 often makes so wide a gap too narrow, by a few tenths of an eV or, in the widest, by over 2 eV, so levels may lie further from one edge or both than is given, and one just inside the true gap may be missed. The edges' error also passes into the formation energies of charged states, and of those with a shallow or localised carrier."], "on_the_method": {"known_error": "Twenty donors' levels were 0.15 eV from measured ones on average, but the seven deeper than 0.1 eV were 0.4 off and the worst 1.4; formation energies were 0.5 eV off for Schottky and Frenkel pairs, nearly all in halides, and a like calculation of neutral oxygen vacancies was 0.8 eV off."}}, "run_times": {"this_property": ["Our DFT code, r²SCAN single point (36 atoms, 16 k-points): 12 s on 4 vCPUs (Intel Xeon).", "Our DFT code, HSE06 single point with band energies (36 atoms, 18 k-points, bands at 1 k-point): 2.5 min on 16 vCPUs (Intel Xeon).", "Our DFT code, r²SCAN single point with band energies (36 atoms, 32 k-points, bands at 4 k-points): 21 s on 4 vCPUs (Intel Xeon).", "Our DFT code, r²SCAN DFPT Γ-point phonons, permittivity and Born charges with their ground state (36 atoms, 16 k-points, further k-points of its own for the field's response): 1.8 min on 16 vCPUs (AMD EPYC).", "pydefect, finite-size charge corrections, 15 runs: 2 to 3 s each on 4 vCPUs, summing to 38 s.", "Its runs, timed or not, include those on the perfect crystal, and any on an element, but not those behind its hull of competing phases."]}}